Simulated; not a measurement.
{"material": "amorphous Sb₂₀Si₁₉Se₃₉.₆S₂₁.₄", "family": "chalcogenide glasses", "design": {"Ge": 0, "As": 0, "Sb": 20, "Si": 19, "Ga": 0, "chalcogens": {"Se": 65, "S": 35}}, "nominal_atomic_percent": {"Sb": 20, "Si": 19, "Se": 39.65, "S": 21.35}, "method": "One small cell of this glass, which a learned potential quenched from the melt. r²SCAN-D3 in the DFT code relaxed the atoms without spin, in a cell whose volume the potential had set, and HSE06 was run on the result. A gap lies between a cell's highest filled and lowest empty levels at Γ. The gap without tail states leaves about four orbitals per hundred atoms out of each band. The formation energy is from the elements' crystals, with no correction. The quench is many orders of magnitude faster than any real melt's, and the glass has no hydrogen or pores, so a deposited film may be denser or lighter. This composition may crystallise or unmix when it is really melted. In tests r²SCAN-D3 lowered the potential's resting cells by 20 to 75 meV/atom, so the potential's structures are approximate. No glass with Sb and without Ge was compared with measurements. In such selenides this potential has given Sb four Se at 2.72 Å, where measured Ge–Ga–Sb–Se glasses have three at 2.58 Å, so this network may be its artefact.", "check_against_measurements": "None of these values has been checked against measurements.", "atoms_in_the_cell": {"S": 17, "Sb": 16, "Se": 32, "Si": 15}, "shows_crystalline_order": false, "formation_energy_ev_per_atom": -0.353, "r2scan_gap_ev": 1.436, "r2scan_gap_without_tail_states_ev": 2.02, "hse06_gap_ev": 1.851, "hse06_gap_without_tail_states_ev": 2.508, "relaxation": {"converged": true, "steps": 40, "energy_change_ev": -4.116, "largest_force_left_ev_per_angstrom": 0.039}, "structure_from_the_learned_potential": {"cubic_cell_side_angstrom": 13.594, "positions_angstrom": {"S": [[10.451, 5.696, 3.51], [12.803, 4.108, 5.553], [3.906, 3.661, 2.136], [1.645, 8.96, 5.211], [2.049, 0.87, 8.261], [3.348, 0.508, 0.926], [5.302, 2.393, 8.233], [4.175, 8.34, 7.117], [2.468, 3.653, 10.347], [5.183, 4.161, 12.399], [5.942, 10.104, 1.922], [12.483, 11.392, 10.963], [0.508, 8.874, 13.093], [5.292, 10.354, 9.833], [6.305, 3.265, 4.816], [11.799, 1.124, 6.907], [11.836, 1.684, 10.572]], "Sb": [[1.053, 12.511, 3.042], [12.769, 9.248, 5.101], [10.31, 13.365, 10.137], [8.846, 8.961, 4.609], [9.502, 13.376, 12.93], [1.24, 7.503, 10.197], [7.984, 9.919, 0.588], [12.354, 1.894, 4.644], [11.817, 9.567, 12.509], [8.626, 6.241, 1.906], [12.864, 3.153, 7.815], [7.868, 2.09, 12.248], [5.275, 4.356, 6.754], [9.122, 13.462, 4.354], [12.174, 10.027, 8.933], [5.044, 8.063, 3.02]], "Se": [[6.927, 7.231, 8.855], [9.924, 2.285, 3.856], [8.353, 1.716, 9.628], [5.317, 6.868, 0.743], [7.21, 6.865, 4.098], [1.106, 6.42, 7.829], [2.18, 10.264, 2.364], [7.472, 3.89, 1.632], [7.505, 8.344, 12.149], [3.847, 7.147, 10.66], [9.811, 7.843, 6.762], [11.882, 8.88, 2.579], [7.028, 10.029, 6.11], [1.425, 9.866, 8.9], [7.215, 11.88, 12.465], [0.504, 2.731, 1.276], [10.707, 4.496, 8.54], [7.864, 0.469, 6.54], [6.875, 0.194, 3.121], [12.755, 11.814, 4.704], [13.31, 12.259, 0.811], [2.863, 3.682, 6.109], [0.588, 6.037, 3.034], [11.697, 7.951, 10.414], [1.01, 0.63, 11.636], [2.997, 11.155, 12.461], [8.843, 10.458, 9.306], [12.002, 5.756, 0.301], [9.6, 4.013, 12.112], [4.172, 0.246, 5.55], [2.021, 5.81, 13.121], [4.487, 0.613, 11.034]], "Si": [[0.449, 5.017, 1.011], [6.238, 1.157, 5.084], [2.55, 1.525, 10.242], [8.073, 8.896, 7.779], [12.046, 6.614, 2.431], [2.945, 13.425, 12.53], [4.944, 8.355, 9.114], [7.173, 10.168, 10.866], [1.282, 10.68, 0.324], [2.708, 2.567, 0.713], [2.038, 8.389, 7.216], [3.598, 1.793, 7.116], [10.225, 3.027, 10.176], [5.42, 4.601, 0.921], [3.069, 3.899, 12.401]]}}, "structure_relaxed_by_dft": {"cubic_cell_side_angstrom": 13.594, "positions_angstrom": {"S": [[10.374, 6.186, 3.421], [12.693, 3.889, 5.399], [3.546, 3.771, 1.964], [1.77, 10.701, 6.034], [2.074, 0.383, 8.235], [3.083, 0.485, 1.014], [5.288, 2.049, 8.232], [4.587, 9.59, 7.422], [2.11, 3.215, 10.257], [4.822, 4.008, 12.173], [6.056, 9.746, 2.111], [11.569, 11.083, 11.862], [0.608, 8.722, 12.834], [5.896, 10.656, 10.316], [6.162, 3.073, 4.699], [11.782, 1.013, 7.15], [11.76, 2.595, 10.89]], "Sb": [[0.817, 12.082, 3.23], [13.105, 9.59, 6.053], [10.868, 0.262, 10.681], [8.947, 8.702, 4.46], [9.676, 0.14, 13.314], [1.448, 7.644, 10.039], [8.476, 9.288, 1.158], [12.482, 1.497, 4.827], [11.67, 8.799, 12.361], [8.432, 6.31, 1.733], [12.533, 3.283, 7.768], [7.615, 2.095, 12.405], [5.218, 4.029, 6.754], [9.054, 13.135, 4.222], [12.607, 10.529, 8.912], [5.017, 7.785, 2.913]], "Se": [[7.248, 7.645, 8.697], [10.249, 1.736, 3.506], [8.73, 1.371, 9.619], [5.521, 6.573, 0.665], [7.201, 6.632, 4.073], [1.67, 7.334, 7.379], [1.671, 9.706, 2.599], [7.057, 3.145, 1.257], [8.306, 8.5, 12.183], [4.15, 7.432, 10.517], [10.133, 8.102, 6.687], [11.498, 9.045, 1.664], [7.446, 10.295, 5.881], [1.704, 10.245, 9.575], [7.646, 12.255, 12.518], [0.199, 2.678, 1.233], [10.271, 4.563, 8.272], [7.909, 0.416, 6.386], [6.788, 13.555, 3.004], [12.199, 11.62, 4.621], [13.334, 12.086, 0.84], [2.734, 3.417, 6.316], [0.343, 6.246, 2.652], [12.174, 8.12, 9.56], [0.859, 0.088, 11.597], [3.2, 10.958, 13.05], [9.261, 10.826, 9.201], [11.611, 5.491, 0.126], [8.653, 4.39, 11.638], [4.188, 13.579, 5.483], [1.676, 5.589, 12.833], [4.31, 0.377, 11.192]], "Si": [[0.121, 4.931, 0.805], [6.217, 0.947, 4.965], [2.38, 1.092, 10.222], [8.436, 9.302, 7.672], [11.821, 6.85, 2.006], [2.801, 13.136, 12.694], [5.37, 8.838, 9.292], [7.893, 10.481, 11.083], [1.186, 10.356, 0.46], [2.405, 2.474, 0.674], [2.496, 9.43, 7.523], [3.568, 1.45, 7.113], [9.895, 3.306, 10.095], [5.202, 4.261, 0.677], [2.724, 3.634, 12.26]]}}, "run_times": ["a learned potential's quench at 0.5 K/ps in LAMMPS, 4 melts to a run, 4 runs (399 to 401 atoms): 6,428 to 6,690 s each on 4 vCPUs (AMD EPYC).", "a learned potential's quench of 6 small cells in LAMMPS (80 atoms): 224 s on 4 vCPUs (AMD EPYC).", "r²SCAN-D3 relaxation, 6 runs (79 to 81 atoms): 133 to 427 s each on 16 vCPUs (AMD EPYC).", "r²SCAN-D3 single point, 6 runs (79 to 81 atoms): 7 to 15 s each on 16 vCPUs (AMD EPYC).", "HSE06 single point, 6 runs (79 to 81 atoms): 25 to 74 s each on 16 vCPUs (AMD EPYC, Intel Xeon)."]}